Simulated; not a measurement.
{"formula": "BaCo2Sn2O7", "space_group": "C2/m", "property": "magnetic ordering temperature, exchange couplings and magnons", "method": {"name": "r²SCAN linear response, with a classical Monte Carlo", "program": "The DFT code and UppASD 6.0.2"}, "notes": ["The spins are turned slightly, with all the electrons free to relax, and the energy is mapped on E = −Σ J e·e over pairs of unit vectors, so a positive J favours parallel spins.", "The response leaves out the U with which the crystal was relaxed.", "The Curie–Weiss temperature is much rougher than an ordering temperature, and can have the wrong sign where couplings compete.", "A coupling's neighbours are the number of such pairs that an atom of its first site has, on average.", "With the same couplings, quantum spins S would have mean-field and Curie–Weiss temperatures (S + 1)/S times as large as these classical ones.", "The values leave out spin–orbit coupling.", "The remaining notes are on the crystal's structure and ground state.", "In our tests on oxides, the gap in r²SCAN with a U missed measured ones by 0.5 eV on average, and was about as often too wide as too narrow.", "r²SCAN+U can choose the wrong magnetic order, or give one to a crystal that really has none.", "With a U, an order of the d orbitals can distort a crystal far more than it really does."], "caution": "Some of these results are doubtful; see the notes after them.", "structure": {"cell": {"a": 5.888, "b": 5.899, "c": 9.079, "beta": 108.89}, "sites": [["Ba", "2a", 0, 0, 0], ["Co", "4h", 0, 0.2476, 0.5], ["Sn", "4i", 0.3827, 0, 0.7651], ["O", "2b", 0, 0.5, 0], ["O", "4i", 0.2668, 0, 0.5269], ["O", "8j", 0.1266, 0.2485, 0.7565]], "relaxed_in": "r²SCAN+U (U = 2.3 eV on Co)", "starting_structure": "a calculated one from the Alexandria database"}, "values": {"neel_temperature_K": 112, "mean_field_temperature_K": 224, "curie_weiss_temperature_K": -115, "model_keeps_the_order": true, "magnon_bandwidth_meV": 49, "fastest_magnon_speed_km_per_s": 17, "mean_spins_with_what_they_induce_μB": {"Co": 2.92}, "chief_couplings": [{"pair": "Co–Co", "distance_Å": 2.92, "neighbours": 1, "spins": "parallel", "J_meV": 7.5}, {"pair": "Co–Co", "distance_Å": 2.94, "neighbours": 2, "spins": "opposed", "J_meV": 6.2}, {"pair": "Co–Co", "distance_Å": 2.98, "neighbours": 1, "spins": "parallel", "J_meV": 6.2}, {"pair": "Co–Co", "distance_Å": 4.17, "neighbours": 4, "spins": "opposed", "J_meV": -14.1}, {"pair": "Co–Co", "distance_Å": 9.56, "neighbours": 4, "spins": "parallel", "J_meV": -0.01}]}, "ground_state": {"method": "r²SCAN+U", "program": "dft", "energy_above_hull_meV_per_atom": 49, "magnetic_order": "antiferromagnetic"}, "notes_on_the_results": {"notes": ["In this calculation it is an insulator.", "All of one atom's couplings add up to: Co +57.7 meV. In such a sum each counts as positive where it favours this order. The model fades them out between 7 and 14 Å, and each sum is of the faded ones, though the chief couplings are given whole. In the model, parallel spins lie 44 meV per spin above this order, with the structure held.", "Cooled in UppASD, the model ends in another collinear order, 0.05 meV per spin below this order. That gain is only 0.2% of the cooled state's energy. In that state the Co–Co pairs at 9.54 Å that are parallel in this order have a mean cosine of −1.00, and the Co–Co pairs at 9.56 Å that are parallel in this order have a mean cosine of −1.00. It differs only in how its layers are stacked, so it counts as the same.", "In one direction its order has next to no stiffness, since its layers or chains are hardly coupled or since couplings cancel, and a lone layer or chain of such spins never quite orders. So the Monte Carlo's figure is only an estimate: the temperature at which the order spreads across the finite sample that was simulated, or across one of its layers. Whether and where the real crystal orders would depend on its anisotropy and on quantum fluctuations, which are left out.", "The magnons are from linear spin-wave theory without anisotropy. The long waves' speed in the slowest direction couldn't be settled.", "The response is on a k-mesh of 90 points, with a smearing of 0.05 eV.", "The remaining notes are on the crystal's structure and ground state.", "The crystal's structure is within 0.1 Å of space group I4/mmm.", "The crystal's relaxation began in space group I4/mmm with 12 atoms in the primitive cell, and didn't keep that symmetry."]}, "run_times": {"this_property": ["r²SCAN single point (24 atoms, 60 k-points, spin-polarised, light settings): 26 s on 16 vCPUs (AMD EPYC).", "r²SCAN single point with exchange couplings (24 atoms, 90 k-points, spin-polarised): 5.8 min on 16 vCPUs (Intel Xeon).", "UppASD, classical Heisenberg Monte Carlo temperature scan with the model's ground state and spin waves (4 spins and 316 couplings per cell, supercells of some thousands of spins): 11 min on 2 vCPUs (AMD EPYC).", "Together these used 2.0 vCPU-hours."]}}